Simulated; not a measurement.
{"formula": "RbY3F10", "space_group": "Fm-3m", "property": "band gap under pressure", "method": {"name": "r²SCAN, from cells of slightly less and more volume with the shape and atoms relaxed, at 0 K", "program": "dft", "known_error": "In our tests of r²SCAN on nine mostly stiff crystals without moments, the gap's dE/d ln V was on average 1.0 eV from the measured one and its dE/dP 7 meV per GPa, though a soft crystal's error per GPa can be many times that."}, "notes": ["The remaining notes are on the crystal's structure and ground state.", "The gap of a halide in r²SCAN is typically 25 to 35% too narrow, by our tests."], "caution": "Some of these results are doubtful; see the notes after them.", "values": {"gap_slope_with_pressure_meV_per_GPa": 0.2, "gap_slope_with_log_volume_eV": -0.02, "least_direct_gap_slope_with_log_volume_eV": -0.02, "hydrostatic_bulk_modulus_GPa": 95.8}, "structure": {"cell": {"a": 11.589}, "sites": [["Rb", "8c", 0.25, 0.25, 0.25], ["Y", "24e", 0.2599, 0, 0], ["F", "32f", 0.3893, 0.3893, 0.3893], ["F", "48h", 0, 0.1655, 0.1655]], "relaxed_in": "r²SCAN", "starting_structure": "a calculated one from the Materials Cloud three-dimensional crystals database, as copied in the data set Massive Atomic Diversity"}, "ground_state": {"method": "r²SCAN", "program": "dft", "energy_above_hull_meV_per_atom": 0, "band_gap_eV": 7.77, "magnetic_order": "none"}, "notes_on_the_results": {"notes": ["With 2% less and more volume (steps of 0.02 in ln V), and the shape and atoms relaxed, the pressure changes by +2.00 and −1.83 GPa, which is a bulk modulus of 95.8 GPa.", "The r²SCAN gap changes by −3 meV when squeezed and by −4 meV when stretched, so dE/d ln V is −0.02 eV and dE/dP is 0.2 meV per GPa. The two sides differ, so that slope is rough.", "The gap stays direct, so the least direct gap has nearly the same slope.", "A slope of under 1 eV in the volume is within the method's error, so even its sign is unsure."]}, "run_times": {"this_property": ["r²SCAN relaxation in a fixed cell, 3 runs (28 atoms, 5×5×5 k-mesh): from 7 s (1 step) to 16 s (4 steps) on 16 vCPUs (AMD EPYC), summing to 34 s.", "r²SCAN single point with band energies, 3 runs (28 atoms, 3×3×3 k-mesh, bands at 8 k-points): 12 to 14 s each on 4 vCPUs (AMD EPYC), summing to 38 s.", "Together these used 12 vCPU-minutes."]}}